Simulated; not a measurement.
{"step": "Al(iPr-amd)(CH3)* → Al(CH3)* + iPr-amd*", "abbreviations": {"iPr-amd": "N,N'-diisopropylacetamidinate, C8H17N2"}, "face": "θ-CuAl₂(101)", "about": "Part of a network of reactions for the thermal atomic layer deposition of CuAl2 on itself. The slab was cut from the crystal at rev-vdW-DF2's lattice (a = 6.044, c = 4.870 Å), and is 6.3 Å thick, with its lowest 42% of atoms held and Al and Cu outermost. In rev-vdW-DF2 its surface energy is 20% above that of the lowest face that was tried, (001), at chemical potentials midway between those of the film's equilibria with its two neighbouring solids. In rev-vdW-DF2's tests of this slab with Cl, CO and an adatom, a finer k-mesh than the energies' moved an energy of adsorption by up to 0.03 eV (2.5%), a wider cell (where the site was the same) by 0.01 eV (1.1%), and more held layers by 0.11 eV (10.4%), where the percentages are of those energies' mean size. By rev-vdW-DF2's static energies this ending would take up more Al even at the film's Al-poor limit, so a lone fragment here binds to a face that would probably be partly covered. The film is taken to be this form of the crystal, though it may grow in another, or be amorphous.", "method": "Plane-wave PAW DFT in our DFT code. rev-vdW-DF2 made the structures and vibrations, from starts that learned potentials proposed, and r²SCAN+rVV10, optB88-vdW and RPBE are single points on those structures. optB88-vdW is close kin to rev-vdW-DF2, so their agreement shows little, and RPBE has no dispersion, so it binds large fragments too weakly. A star marks what is adsorbed. Each fragment is alone in its cell on a clean face, where a film that grows is crowded and rough. Energies are electronic, with no zero-point energy unless they say so. The slab is Al64Cu32, with its lowest 40 atoms held, in a cell of 1.88 nm² by 25 Å, with a dipole correction. Its k-mesh is 2×2 shifted for structures and 2×2 shifted for energies, which are extrapolated from a Gaussian smearing of 0.2 eV. Each energy had a search for lower electronic states. rev-vdW-DF2's also tested for a magnet, and the other methods have spin only where it found one. Wavenumbers are with the slab held still, so by the reduced mass the stretch of a bond to one of its atoms is too low, by up to about half where that atom is much the lighter. Reactants and products are each at their lowest found, and apart, from runs that aren't among those timed here. Atoms count as bonded within 1.22 times the sum of their covalent radii plus 0.1 Å, and hollows of different stacking aren't told apart.", "search": "The learned potential PET-MAD began 32 scans, and refined the lowest, which it also tried at 24 other places. Another learned potential climbed from 32 copies of the lowest tops. DFT tried 4 of the lowest paths, and a lower one may exist. Moves between sites and conformers are taken to be faster than the step. One calculator jumped between all these structures, which is the likely cause of any warning on its trajectory's energy.", "known_errors": ["Against 15 barriers of small molecules on Ru, Rh, Ir and NiAl, derived from measurements (three are those of functionals that match molecular beams, one of them RPBE), the mean absolute error was 0.41 eV (46% of the mean size) in rev-vdW-DF2, 0.50 (55%) in r²SCAN+rVV10, 0.35 (39%) in optB88-vdW and 0.16 (18%) in RPBE. On average rev-vdW-DF2 put the 7 from the gas 0.56 eV (77%) too low, the 5 splittings on the surface 0.29 eV (31%) too low and the 3 recombinations 0.28 eV (22%) too high. In rev-vdW-DF2, 29 differences between them of over 0.2 eV (0.87 on average) were 58% off, and 86% had the right sign. So rev-vdW-DF2 missed our pass mark (0.2 eV and 25%, with differences under 50% off and 85% right in sign). RPBE met it. Trends between faces are barely tested. No measured case had a halogen, a precursor or a large ligand, or was on Mo or a silicide.", "In all 26 whole reactions that were checked against tabulated enthalpies (of metal halides, carbonyls and RuO₄), all four methods put the way from the gaseous precursor to the film too far uphill, by a mean 1.6 to 1.9 eV a molecule (47% to 57% of the mean size). Their spread doesn't show this error, and how it's shared among the steps is unknown.", "A random 162 steps were searched again on PET-MAD alone, about three times as hard and from another seed. In rev-vdW-DF2 its top was over 0.1 eV lower (about 14% of a typical barrier) in 24, and that much higher in 11. Only 10 of the lower ones were converged saddles that lead to the products, and those were at most 0.5 eV lower.", "As a test of the program alone, VASP made r²SCAN+rVV10 single points on the same structures for 1099 steps of smaller fragments without spin. Its barriers differed from our DFT code's by a mean 0.004 eV (0.6% of their mean size), and by at most 0.03."], "outcome": "The top is a saddle that was converged on DFT's forces, with a negative curvature along its mode. DFT relaxations from its two sides gave the structures before and after it. Those could stop at 0.05 eV/Å, so either may be a shelf and no true minimum.", "top_above_the_reactants_eV": {"r²SCAN+rVV10": 1.5, "optB88-vdW": 1.26, "RPBE": 1.46}, "reaction_energy_eV": {"rev-vdW-DF2": 0.39, "r²SCAN+rVV10": 0.43, "optB88-vdW": 0.49, "RPBE": 0.31, "range": "0.18 eV, 44% of their mean size (0.10 eV without RPBE)", "signs": "agree"}, "rates": {"about": "By transition-state theory, at kT/h over the highest in free energy of the top and the two sides, with no tunnelling, diffusion or count of equivalent paths. Where two fragments meet, a constant is per site, and is to be multiplied by both coverages. The adsorbate's atoms vibrate harmonically on a rigid slab, with imaginary modes and those under 50 cm⁻¹ raised to that, which understates the entropy of what is loosely bound.", "°C": [200, 300, 400], "forward": {"rev-vdW-DF2_zero_point_change_to_the_top_eV": 0.0, "rev-vdW-DF2_prefactor_over_the_top_at_300_°C_per_s": "1.1e+12", "log10_rate_constant_per_s": {"rev-vdW-DF2": [-1.7, 0.7, 2.4], "r²SCAN+rVV10": [-3.9, -1.1, 0.8], "optB88-vdW": [-1.4, 0.9, 2.6], "RPBE": [-3.5, -0.8, 1.1], "range": [2.5, 2.0, 1.8], "range_without_RPBE": [2.5, 2.0, 1.8]}}, "backward": {"rev-vdW-DF2_zero_point_change_to_the_top_eV": 0.03, "rev-vdW-DF2_prefactor_over_the_top_at_300_°C_per_s": "6.5e+10", "log10_rate_constant_per_s": {"rev-vdW-DF2": [1.0, 2.7, 3.9], "r²SCAN+rVV10": [-0.8, 1.2, 2.6], "optB88-vdW": [2.4, 3.8, 4.8], "RPBE": [-1.6, 0.5, 2.0], "range": [4.0, 3.3, 2.8], "range_without_RPBE": [3.2, 2.6, 2.2]}}}, "in_rev-vdW-DF2": {"apart": {"Al(iPr-amd)(CH3)*": "Al to 1 Al and 1 Cu; N to 1 Al", "Al(CH3)*": "Al to 5 Al and 1 Cu", "iPr-amd*": "C to 1 Al; N to 1 Al and 1 Cu; N to 1 Al"}, "along_the_path": {"before": {"eV_against_the_top_on_the_structures_mesh": -1.15, "parting_Al1–N22_Å": 1.96, "bonded": "Al to 1 Al and 1 Cu; N to 1 Al"}, "top": {"eV_against_the_top_on_the_structures_mesh": 0.0, "parting_Al1–N22_Å": 2.82, "bonded": "Al to 1 Al and 1 Cu; N to 1 Al (×2)"}, "after": {"eV_against_the_top_on_the_structures_mesh": -0.52, "parting_Al1–N22_Å": 4.6, "bonded": "Al to 5 Al and 1 Cu; N to 1 Al (×2)"}}, "at_the_top": {"bonds_to_the_slab_Å": {"Al1–Cu(s)": [2.27], "Al1–Al(s)": [2.7], "N11–Al(s)": [1.94], "N22–Al(s)": [2.11]}, "own_bonds_Å": {"Al1–C2": 1.97, "C6–C10": 1.51, "C10–N11": 1.34, "N11–C12": 1.49, "C12–C14": 1.53, "C12–C18": 1.53, "C10–N22": 1.36, "N22–C23": 1.51, "C23–C25": 1.53, "C23–C29": 1.52}, "bader_charge_e": -0.34, "bader_charges_e": {"Al1": 1.36, "C2": -0.73, "C6": 0.01, "C10": 0.95, "N11": -1.36, "C12": 0.3, "C14": 0.01, "C18": 0.02, "N22": -1.3, "C23": 0.32, "C25": 0.0, "C29": -0.01}, "work_function_eV": {"clean": 4.58, "with_it": 3.54}, "d_band_centre_of_the_bonded_atoms_when_clean_eV": -3.3, "largest_move_of_a_slab_atom_Å": 0.8, "wavenumbers_cm-1": "104i 42 50 55 74 87 92 120 139 144 149 156 162 168 184 205 215 240 244 248 276 289 323 361 377 422 439 457 491 512 584 612 621 650 678 777 809 867 901 908 914 934 937 992 1002 1016 1089 1108 1119 1124 1159 1161 1162 1272 1291 1310 1333 1341 1346 1348 1357 1365 1372 1390 1397 1410 1418 1424 1427 1431 1440 1444 1447 1454 1471 1476 2655 2906 2916 2926 2936 2938 2945 2950 2977 2988 2996 2997 3003 3004 3008 3018 3018 3038 3069 3137", "structure_Å": "Al1 0.00 0.00 1.61; C2 -0.93 -0.56 3.24; H3 -0.36 -1.30 3.82; H4 -1.16 0.29 3.90; H5 -1.88 -1.03 2.94; C6 2.90 -1.94 4.10; H7 4.00 -2.04 4.20; H8 2.45 -2.87 4.44; H9 2.58 -1.14 4.76; C10 2.58 -1.67 2.64; N11 2.20 -2.69 1.86; C12 1.93 -4.06 2.38; H13 1.73 -4.63 1.45; C14 3.13 -4.80 2.99; H15 2.98 -5.88 2.84; H16 4.06 -4.52 2.48; H17 3.25 -4.63 4.07; C18 0.63 -4.17 3.17; H19 0.66 -3.67 4.15; H20 -0.20 -3.73 2.60; H21 0.40 -5.23 3.34; N22 2.74 -0.41 2.15; C23 3.13 0.64 3.16; H24 3.87 0.20 3.84; C25 1.93 1.15 3.97; H26 1.27 1.75 3.32; H27 1.33 0.35 4.42; H28 2.28 1.82 4.77; C29 3.80 1.85 2.52; H30 4.74 1.58 2.03; H31 4.03 2.59 3.30; H32 3.14 2.34 1.78; Cu(s) 0.59 -0.50 -0.54; Al(s) 0.52 2.09 -0.02; Al(s) 1.80 -2.53 -0.04; Al(s) 3.09 -0.11 0.09"}}, "notes": ["Whatever has over nine atoms other than H is in a wider cell than the rest. Each energy is taken against its own cell's clean slab."], "notes_on_the_results": {"doubts": ["The top moves an atom of the slab by 0.8 Å, so it doesn't simply lie on the face as that was cut."]}, "run_times": ["a search for a fragment's poses with the learned potential PET-MAD (128 atoms): 2,221 s on 16 vCPUs (Intel Xeon).", "a search for a step's saddles with the learned potential PET-MAD (128 atoms): 2,857 s on 16 vCPUs (Intel Xeon).", "rev-vdW-DF2 search for a saddle and its ends in our DFT code, with the learned potential PET-MAD choosing the steps, 2 runs (128 atoms): 790 to 3,254 s each on 16 vCPUs (AMD EPYC, Intel Xeon).", "rev-vdW-DF2 relaxation of a slab in our DFT code (96 atoms): 142 s on 16 vCPUs (Intel Xeon).", "rev-vdW-DF2 single point on a slab in our DFT code, with a search for lower electronic states, 3 runs (96 to 128 atoms): 40 to 200 s each on 16 vCPUs (AMD EPYC, Intel Xeon).", "r²SCAN+rVV10 single point on a slab in our DFT code, with a search for lower electronic states, 2 runs (96 to 128 atoms): 126 to 136 s each on 16 vCPUs (AMD EPYC, Intel Xeon).", "optB88-vdW single point on a slab in our DFT code, with a search for lower electronic states, 2 runs (96 to 128 atoms): 31 to 44 s each on 16 vCPUs (AMD EPYC).", "RPBE single point on a slab in our DFT code, with a search for lower electronic states, 2 runs (96 to 128 atoms): 27 to 29 s each on 16 vCPUs (AMD EPYC).", "searches for saddles and their ends with a learned potential, and not DFT (128 atoms): 12 s on one shared H100.", "rev-vdW-DF2 force constants of an adsorbate by finite differences in our DFT code, 6 runs (128 atoms): 739 to 2,564 s each on 16 vCPUs (AMD EPYC, Intel Xeon)."]}